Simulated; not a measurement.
{"formula": "KAgHfTe2Se", "space_group": "P2_1/m", "property": "point defect", "of": {"defect": "Sr on Ag's site"}, "method": {"name": "DD-RSH-CAM supercell at one k-point, with the atoms held where r²SCAN+rVV10 left them after a search in PBEsol, and corrected for its size", "program": "VASP 6.6.1, with our DFT code for the band gap and the permittivities, and pydefect 0.10.1 for the correction", "known_error": "Seventeen donors' levels were 0.19 eV from measured ones on average, but the six deeper than 0.1 eV were 0.4 off and the worst 1.7."}, "notes": ["Only the nearest neighbours are listed, so longer bonds may be left out.", "A shallow level's depth isn't the hybrid's own, since the model takes its mass and permittivity from the study in r²SCAN.", "The remaining notes are on the crystal's structure and ground state.", "r²SCAN+rVV10 puts Cu's and Ag's filled d levels too high, so such a compound's gap is typically 0.6 to 1.1 eV too narrow, and can close."], "caution": "Some of these results are doubtful; see the notes after them.", "values": {"host_band_gap_eV": 0.79, "stable_charges": [1, 0], "transition_levels": [{"charges": "+1/0", "above_valence_band_eV": 0.76, "below_conduction_band_eV": 0.03, "kind": "shallow donor"}]}, "structure": {"cell": {"a": 8.557, "b": 4.096, "c": 10.297, "beta": 109.94}, "sites": [["K", "2e", 0.2404, 0.25, 0.2254], ["Ag", "2e", 0.4261, 0.25, 0.8989], ["Hf", "2e", 0.8219, 0.25, 0.3454], ["Te", "2e", 0.4067, 0.25, 0.6268], ["Te", "2e", 0.7803, 0.25, 0.0597], ["Se", "2e", 0.9594, 0.25, 0.627]], "relaxed_in": "r²SCAN+rVV10", "starting_structure": "a calculated one from the Open Quantum Materials Database"}, "ground_state": {"method": "r²SCAN+rVV10", "program": "our DFT code", "energy_above_hull_meV_per_atom": 0, "magnetic_order": "none"}, "notes_on_the_results": {"notes": ["Those differ slightly, which adds to the error of any difference between the runs, and can by itself fail a check.", "Charges from +1 to −1 were calculated, in a supercell of 48 atoms whose images lie 10.9 Å apart. There, at one mean-value k-point, away from Γ, VASP relaxed ten defect structures with PBEsol, and then, with r²SCAN+rVV10, the best at each charge that the defect held. A relaxation stops, often at its first step in the second functional, once it is predicted to gain under 4 meV more in the first or 8 meV in the second, and that gain is counted. One that runs out of steps may have up to 50 meV left. The size correction (after Kumagai and Oba) uses a static permittivity of 9 to 25 by axis, from our DFT code's perturbation theory with r²SCAN. That functional gives this crystal a direct gap of only 0.35 eV, so the permittivity is a rough one, from a coarse k-mesh that avoids the points of high symmetry.", "VASP then ran DD-RSH-CAM on two of the defect's structures and on the perfect cell, with the atoms held. Those are the states that were stable in r²SCAN or might become so, and the hybrid hasn't tested any other charge. The valence-band top is the perfect cell's highest level, moved by r²SCAN's step from its k-point to the true top, and the gap of 0.8 eV is DD-RSH-CAM's by our DFT code. These values leave out spin–orbit coupling, which narrows the ground state's gap by 0.04 eV. DD-RSH-CAM's share of exact exchange falls from 100% at short range to 12% at long range, which is the inverse of the crystal's electronic permittivity, and is half way between at 0.4 Å. Where a band edge is made of d levels whose shell isn't full, DD-RSH-CAM's gap can be far too wide: by 1 to 3 eV in the monoxides from MnO to NiO (Liu et al., 2020, J. Phys.: Condens. Matter 32, 015502). In our tests it is 0.7 eV too wide in TiO₂, whose shell is empty, and in LiCoO₂, whose cobalt has no moment, it is 6.5 eV where HSE06 gives 4.2.", "As the Fermi level rises through the gap, the defect's charge goes from +1 to 0. (+1/0) is shallow: no deeper state of its electron was found, and a hydrogen-like model with a calculated band mass of 0.52 free-electron masses binds it by roughly 0.033 eV. No negative state was found to be stable in the gap.", "Counting from the valence-band top, the study from r²SCAN+rVV10's energies, in HSE06's gap of 0.6 eV, has (+1/0) shallow, about 0.033 eV from the conduction-band bottom by a hydrogen-like model.", "At a charge of +1, it has 4 Te at 3.03 Å, 2 Ag at 3.05 Å and 1 Hf at 3.69 Å, where Ag had 4 Te at 2.75 to 2.92 Å, 2 Ag at 2.89 Å and 1 Hf at 3.37 Å.", "At a charge of −1 the extra electrons spread widely from each of the search's usual starting structures that settled in PBEsol, whose conduction band lies too low. So four distorted starting structures were relaxed again at a k-point where that band lies 0.08 eV higher. None gave a settled structure with those electrons localised in the gap. A DX centre isn't ruled out."]}, "run_times": {"this_property": ["Our DFT code, r²SCAN DFPT permittivity and Born charges with their ground state (12 atoms, 120 k-points, further k-points of its own for the field's response): 3.3 min on 16 vCPUs (Intel Xeon).", "Our DFT code, RPA@r²SCAN dielectric matrix at one q-point with its ground state (12 atoms, 2 k-points, 1,415 empty bands, 150 eV screening cutoff): 65 s on 16 vCPUs (Intel Xeon).", "Our DFT code, DD-RSH-CAM single point, 2 runs (12 atoms, 48 k-points): 3.8 to 6.0 min each on 16 vCPUs (Intel Xeon).", "Our DFT code, DD-RSH-CAM's screened stand-in single point with band energies, 2 runs (12 atoms, 48 k-points): 5.5 min (bands at 5 k-points) and 7.5 min (bands at 3 k-points) on 16 vCPUs (Intel Xeon).", "Our DFT code, r²SCAN single point, 2 runs (12 atoms): 18 s (32 k-points) and 43 s (120 k-points) on 4 vCPUs (Intel Xeon).", "Our DFT code, r²SCAN single point with band energies, 2 runs (12 atoms, 72 k-points): 15 s (bands at 120 k-points) and 21 s (bands at 37 k-points) on 16 vCPUs.", "Our DFT code, r²SCAN single point with band energies (12 atoms, 70 k-points, bands at 4 k-points): 27 s on 4 vCPUs (Intel Xeon).", "Our DFT code, HSE06 single point with band energies, 2 runs (12 atoms, 48 k-points): 6.0 min (bands at 3 k-points) and 6.5 min (bands at 5 k-points) on 16 vCPUs (Intel Xeon).", "Our DFT code, HSE06 single point (12 atoms, 48 k-points): 2.9 min on 16 vCPUs (Intel Xeon).", "Our DFT code, r²SCAN DFPT permittivity and Born charges with their ground state (12 atoms, 30 k-points): 5.8 min on 16 vCPUs (Intel Xeon).", "Our DFT code, r²SCAN DFPT Γ-point phonons with their ground state (12 atoms, 30 k-points): 23 min on 16 vCPUs (Intel Xeon).", "pydefect, finite-size charge corrections, 10 runs: 2 to 3 s each on 4 vCPUs, summing to 21 s.", "Its runs, timed or not, include those on the perfect crystal, and the semilocal search for the defect's structures."]}}